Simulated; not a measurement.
{"material": "P2₁3 CoSi(111) on P6₃/mmc Pt₂Si₃(0001)", "family": "joints between two conductors", "design": {"substrate": "Pt2Si3", "film": "CoSi", "fit": 1}, "method": "One abrupt interface between two stoichiometric slabs in vacuum, at 0 K, with the film strained to the substrate. Indices are on the axes of each space group's standard setting. Each crystal was relaxed beforehand in r²SCAN+rVV10 in VASP. The learned potential PET-MAD ranked its faces and endings, and with D3 chose the arrangement, and but for magnetic metals and some other magnets set the film's thinning and inner displacements and each slab's far face, which DFT holds as they are. r²SCAN+rVV10 in our DFT code (PAW, 480 eV, dipole correction) relaxed up to 6 Å on each side of the interface, and the same atoms of each slab alone, for up to three pairs of endings. The values are those of the pair with the highest work of separation less the cost of its two cuts, which is the potential's less what the bare slabs gain in DFT.", "check_against_measurements": {"summary": "The works were compared with published values for 30 pairs. The 6 pairs of solid elements, whose values rest on estimated surface energies, were 0.27 J/m² off (root mean square), but the 24 of a metal on a carbide, nitride or boride, mostly measured as liquid drops and then raised by 28% (the median by which the solid metals' calculated surface energies exceed their liquids' measured surface tensions), were 1.3 J/m² too high on average, and their differences hardly beat predicting none (1.15 against 1.26 J/m²). The work functions of 41 faces, nearly all of elements, were 0.31 eV off, and 0.11 eV too low on average. Works between other compounds, and the distance, are unchecked. About a fifth of the library was added after this comparison: most of its magnets, ordered alloys and semimetals, every crystal of over 24 atoms, and those with Pr, Nd or a noble gas.", "properties": {"work of separation": {"bar": "missed, with an error in a change of 1.18 J/m², against a bar of 0.45 and 1.44 for predicting no change", "least_change_taken_as_resolved": "1.45 J/m²"}, "contact potential": {"bar": "missed, with an error in a change of 0.41 eV, against a bar of 0.30 and 0.82 for predicting no change", "least_change_taken_as_resolved": "0.45 eV"}}}, "warnings": ["Nothing tests how far the two crystals would react in time, or whether this interface could be grown. Other faces, endings or oxygen contents can give very different values."], "caution": "Some of these results are doubtful; see the notes after them.", "substrate": {"formula": "Pt2Si3", "space_group": "P6_3/mmc", "lattice_lengths_A": [3.903, 3.903, 12.003], "face": "(0001)", "cells_in_the_ending": 1, "outer_planes_before_relaxing": "Si, Pt at 0.9 Å, Si at 2.2 Å", "on_the_relaxed_bare_face": "each element's outermost atom lies at a depth of 0.0 Å for Si and 0.7 Å for Pt", "bare_work_function_eV": 4.37}, "film": {"formula": "CoSi", "space_group": "P2_13", "lattice_lengths_A": [4.376, 4.376, 4.376], "face": "(111)", "cells_in_the_ending": 1, "outer_planes_before_relaxing": "Si, Co₃ at 0.8 Å, Si₃ at 1.6 Å, CoSi at 2.4 Å", "on_the_relaxed_bare_face": "each element's outermost atom lies at a depth of 0.0 Å for Si and 0.9 Å for Co", "note": "The lattice lengths are the unstrained crystal's, and the bare levels the strained film's.", "bare_work_function_eV": 5.17}, "fit": "3 cells of CoSi(111) on 7 of Pt₂Si₃(0001), with [2-1-1] along [5-4-10], in 92.3 Å² and 190 atoms; the film is strained by −3.7% and −3.7% in the plane and +3.1% along its normal", "values": {"work_of_separation_J_per_m2": 3.31, "shortest_distance_across_A": 2.13, "contact_potential_eV": 0.79}, "standard_errors": {"work_of_separation_J_per_m2": 0.06, "contact_potential_eV": 0.07, "shortest_distance_across_A": 0.02}, "definitions": {"work_of_separation_J_per_m2": "The energy to part the interface into two relaxed slabs, with the film still strained.", "shortest_distance_across_A": "The shortest distance between an atom of the substrate and one of the film.", "contact_potential_eV": "The film's work function less the substrate's, on the bare faces that join.", "standard_errors": "Rough allowances for tied endings, a field in a slab, charge in r²SCAN's bands or a semimetal's gap on the k-mesh. They aren't statistical, and leave out the method's own error."}, "search": ["the learned potential PET-MAD, with D3's dispersion, relaxed 120 placings of 6 pairs of endings, and has a work of separation of 3.37 J/m² for this one", "Pt₂Si₃ ends, before relaxing and in one cell of its face, in Si, Pt at 0.9 Å, Si at 2.2 Å", "CoSi ends, before relaxing and in one cell of its face, in Si, Co₃ at 0.8 Å, Si₃ at 1.6 Å, CoSi at 2.4 Å", "CoSi is chiral, and the search may have laid it in either hand"], "other_endings": ["in the same DFT with CoSi ending in Co₃, Si₃ at 0.8 Å, CoSi at 1.6 Å, Co₃ at 2.5 Å, which ranks 0.15 J/m² behind: contact potential +0.64 eV and work of separation 3.35 J/m², with a bare work function of 5.02 eV for CoSi and Co–Si nearest across (its joined cell's furthest atom, of Pt, moved 0.81 Å)", "in the same DFT with Pt₂Si₃ ending in Si, Pt at 1.4 Å, Si at 2.2 Å and CoSi ending in Co₃, Si₃ at 0.8 Å, CoSi at 1.6 Å, Co₃ at 2.5 Å, which ranks 0.37 J/m² behind: contact potential +0.86 eV and work of separation 3.19 J/m², with a bare work function of 4.16 eV for Pt₂Si₃, a bare work function of 5.02 eV for CoSi and Co–Si nearest across (its joined cell's furthest atom, of Si, moved 1.09 Å)", "another pair of endings ties with the first, in this ranking or in the potential's alone, so its values could have come first"], "bonding": "shortest distance across 2.13 Å (Co–Si, the film's atom first); contacts within 1.17 times their covalent radii and 0.7 Å of both atoms' shortest: Co–Si 15.2 per nm² at 2.13–2.65 Å, Si–Pt 3.2 per nm² at 2.32–2.41 Å, Si–Si 4.3 per nm² at 2.52–2.60 Å, Co–Pt 6.5 per nm² at 2.70–2.80 Å", "structure": {"cell_A": [[-1.951, 10.139, 0.0], [-7.805, -6.759, 0.0], [0.0, 0.0, 38.4]], "symbols": "Si Pt Si Pt Si Si Pt Si Pt Si Si Pt Si Pt Si Si Pt Si Pt Si Si Pt Si Pt Si Si Pt Si Pt Si Si Pt Si Pt Si Si Pt Si Pt Si Si Pt Si Pt Si Si Pt Si Pt Si Si Pt Si Pt Si Si Pt Si Pt Si Si Pt Si Pt Si Si Pt Si Pt Si Co Si Si Si Co Co Co Si Co Si Si Si Co Co Co Si Co Si Si Si Co Co Co Si Co Si Si Si Co Co Co Si Co Si Si Si Co Co Co Si Co Si Si Si Co Co Co Si Co Si Si Si Co Co Co Si Co Si Si Si Co Co Co Si Co Si Si Si Co Co Co Si Co Si Si Si Co Co Co Si Co Si Si Si Co Co Co Si Co Si Si Si Co Co Co Si Co Si Si Si Co Co Co Si Co Si Si Si Co Co Co Si Co Si Si Si Co Co Co Si", "substrate_atoms": 70, "positions_from_the_learned_potential_A": [[-3.89, -2.23, 7.33], [-5.85, -1.11, 8.0], [-5.85, -3.36, 9.25], [-5.86, -1.13, 10.72], [-3.91, -2.25, 11.59], [-5.84, -1.12, 13.15], [-3.81, -2.2, 14.02], [-5.83, -3.3, 15.08], [-4.35, -2.13, 16.73], [-6.04, -1.55, 18.3], [-5.85, 1.15, 7.33], [-7.8, 2.27, 8.0], [-7.8, 0.02, 9.25], [-7.81, 2.25, 10.72], [-5.86, 1.13, 11.59], [-7.76, 2.32, 13.15], [-5.85, 1.14, 14.09], [-7.9, -0.15, 15.44], [-5.96, 0.47, 16.88], [-8.03, 1.57, 17.55], [-1.94, 1.15, 7.33], [-3.89, 2.27, 8.0], [-3.9, 0.02, 9.25], [-3.91, 2.25, 10.72], [-1.96, 1.13, 11.59], [-3.92, 2.2, 13.12], [-1.94, 1.16, 14.01], [-3.95, -0.01, 15.38], [-1.95, 0.89, 16.72], [-5.51, 2.91, 17.48], [-3.89, 4.53, 7.33], [-5.85, 5.65, 8.0], [-5.85, 3.4, 9.25], [-5.86, 5.63, 10.72], [-3.91, 4.51, 11.59], [-5.88, 5.69, 13.1], [-3.93, 4.51, 13.84], [-5.87, 3.42, 15.04], [-3.91, 4.34, 16.45], [-4.73, 6.26, 17.52], [-7.8, 4.53, 7.33], [-7.8, -4.49, 8.0], [-7.8, -6.74, 9.25], [-7.81, -4.51, 10.72], [-7.81, 4.51, 11.59], [-7.81, -4.47, 13.12], [-7.81, 4.62, 14.05], [-9.75, 3.36, 15.26], [-7.77, 3.81, 16.74], [-7.63, -4.93, 17.52], [-7.8, -2.23, 7.33], [-1.94, 5.65, 8.0], [-1.95, 3.4, 9.25], [-1.96, 5.63, 10.72], [-7.81, -2.25, 11.59], [-1.95, 5.71, 13.11], [-7.86, -2.21, 14.03], [-1.97, 3.37, 15.09], [-7.51, -2.66, 16.75], [-2.02, 3.38, 17.56], [-1.94, 7.91, 7.33], [-1.94, -1.11, 8.0], [-3.9, 6.78, 9.25], [-1.96, -1.13, 10.72], [-1.96, 7.89, 11.59], [-1.89, -1.09, 13.12], [-1.88, 7.96, 14.05], [-3.88, 6.68, 14.96], [-2.28, 7.27, 16.73], [-2.14, -1.36, 17.51], [-0.8, 2.93, 31.07], [-8.58, 0.91, 30.58], [-2.96, 6.23, 30.59], [-8.43, -1.71, 30.59], [-6.6, -2.92, 29.7], [-2.59, 4.23, 29.7], [-1.02, 0.74, 29.7], [-0.8, 2.93, 28.91], [-1.45, 6.31, 28.61], [-3.37, 5.39, 27.95], [-7.5, -1.65, 27.95], [-9.1, 1.68, 27.95], [-1.42, 1.59, 27.13], [-7.13, -3.69, 27.13], [-1.65, 4.14, 27.13], [-1.45, 6.31, 26.32], [-4.05, 4.06, 26.06], [-7.92, -2.49, 25.35], [-2.3, 2.86, 25.35], [-7.8, -5.08, 25.35], [-2.07, 4.96, 24.55], [-7.78, -0.31, 24.55], [-2.31, 7.53, 24.55], [-4.05, 4.05, 23.74], [-0.79, 2.93, 23.48], [-8.59, 0.9, 22.76], [-2.96, 6.25, 22.76], [-8.45, -1.7, 22.78], [-6.63, -2.92, 21.99], [-2.57, 4.19, 22.01], [-0.99, 0.76, 21.92], [-0.77, 2.89, 21.15], [-1.48, 6.35, 20.93], [-3.38, 5.38, 20.17], [-7.55, -1.66, 20.29], [-9.13, 1.67, 20.08], [-1.38, 1.63, 19.28], [-7.06, -3.59, 19.3], [-1.67, 4.17, 19.55], [-1.41, 6.17, 18.59], [-6.66, 1.81, 31.07], [-4.68, -3.6, 30.58], [-6.86, -5.04, 30.59], [-6.47, 3.93, 30.59], [-4.64, 2.71, 29.7], [-8.44, 3.1, 29.7], [-6.88, -0.39, 29.7], [-6.66, 1.81, 28.91], [-7.3, 5.19, 28.61], [-7.27, -5.87, 27.95], [-5.55, 3.99, 27.95], [-5.19, -2.83, 27.95], [-7.28, 0.46, 27.13], [-5.18, 1.94, 27.13], [-7.51, 3.02, 27.13], [-7.31, 5.19, 26.32], [-2.1, 9.69, 26.06], [-5.97, 3.14, 25.35], [-8.15, 1.74, 25.35], [-5.84, 0.55, 25.35], [-7.93, 3.84, 24.55], [-5.82, 5.32, 24.55], [-6.21, -3.74, 24.55], [-2.1, 9.7, 23.72], [-6.66, 1.81, 23.48], [-4.67, -3.63, 22.78], [-6.85, -5.04, 22.76], [-6.51, 3.92, 22.75], [-4.68, 2.7, 21.97], [-8.45, 3.06, 21.93], [-6.86, -0.35, 21.99], [-6.69, 1.81, 21.14], [-7.33, 5.15, 20.93], [-7.26, -5.89, 20.08], [-5.54, 3.98, 20.16], [-5.17, -2.86, 20.26], [-7.24, 0.36, 19.35], [-5.16, 1.94, 19.42], [-7.51, 2.98, 19.34], [-7.19, 5.26, 18.56], [-4.71, 7.44, 31.07], [-2.73, 2.03, 30.58], [-4.91, 0.59, 30.59], [-2.57, -0.58, 30.59], [-2.69, 8.35, 29.7], [-4.54, -1.41, 29.7], [-4.93, 5.25, 29.7], [-4.7, 7.44, 28.91], [-3.4, 0.68, 28.61], [-5.32, -0.24, 27.95], [-1.64, -0.52, 27.95], [-3.24, 2.81, 27.95], [-5.32, 6.1, 27.13], [-3.23, 7.57, 27.13], [-3.61, -1.49, 27.13], [-3.4, 0.68, 26.32], [-6.0, -1.57, 26.06], [-2.07, -1.37, 25.35], [-4.25, -2.77, 25.35], [-3.89, 6.18, 25.35], [-4.03, -0.67, 24.55], [-1.92, 0.82, 24.55], [-4.26, 1.9, 24.55], [-6.0, -1.57, 23.75], [-4.7, 7.45, 23.49], [-2.71, 2.01, 22.74], [-4.89, 0.62, 22.77], [-2.58, -0.56, 22.75], [-2.73, 8.37, 21.93], [-4.52, -1.44, 21.99], [-4.92, 5.27, 22.01], [-4.69, 7.49, 21.16], [-3.37, 0.69, 20.89], [-5.3, -0.19, 20.27], [-1.64, -0.49, 20.06], [-3.26, 2.81, 20.14], [-5.35, 6.08, 19.58], [-3.27, 7.59, 19.31], [-3.7, -1.47, 19.3], [-3.54, 0.71, 18.48]], "relaxed_positions_A": [[-3.89, -2.23, 7.33], [-5.85, -1.11, 8.0], [-5.85, -3.36, 9.25], [-5.86, -1.13, 10.72], [-3.91, -2.25, 11.59], [-5.85, -1.06, 13.15], [-3.82, -2.15, 14.01], [-5.79, -3.3, 15.07], [-4.34, -2.08, 16.71], [-6.05, -1.54, 18.29], [-5.85, 1.15, 7.33], [-7.8, 2.27, 8.0], [-7.8, 0.02, 9.25], [-7.81, 2.25, 10.72], [-5.86, 1.13, 11.59], [-7.77, 2.33, 13.16], [-5.82, 1.2, 14.1], [-7.92, -0.06, 15.37], [-6.01, 0.51, 16.86], [-8.06, 1.58, 17.56], [-1.94, 1.15, 7.33], [-3.89, 2.27, 8.0], [-3.9, 0.02, 9.25], [-3.91, 2.25, 10.72], [-1.96, 1.13, 11.59], [-3.91, 2.27, 13.13], [-1.93, 1.24, 14.02], [-3.92, 0.02, 15.36], [-1.94, 0.89, 16.73], [-5.44, 3.03, 17.5], [-3.89, 4.53, 7.33], [-5.85, 5.65, 8.0], [-5.85, 3.4, 9.25], [-5.86, 5.63, 10.72], [-3.91, 4.51, 11.59], [-5.86, 5.73, 13.1], [-3.91, 4.57, 13.86], [-5.82, 3.45, 15.06], [-3.87, 4.49, 16.48], [-4.9, 6.28, 17.61], [-7.8, 4.53, 7.33], [-7.8, -4.49, 8.0], [-7.8, -6.74, 9.25], [-7.81, -4.51, 10.72], [-7.81, 4.51, 11.59], [-7.79, -4.43, 13.14], [-7.77, 4.65, 14.06], [-9.71, 3.41, 15.27], [-7.73, 3.83, 16.76], [-7.64, -5.0, 17.57], [-7.8, -2.23, 7.33], [-1.94, 5.65, 8.0], [-1.95, 3.4, 9.25], [-1.96, 5.63, 10.72], [-7.81, -2.25, 11.59], [-1.93, 5.74, 13.12], [-7.84, -2.16, 14.06], [-1.95, 3.44, 15.13], [-7.44, -2.77, 16.75], [-1.96, 3.51, 17.58], [-1.94, 7.91, 7.33], [-1.94, -1.11, 8.0], [-3.9, 6.78, 9.25], [-1.96, -1.13, 10.72], [-1.96, 7.89, 11.59], [-1.91, -1.02, 13.12], [-1.91, 8.01, 14.05], [-3.91, 6.74, 15.01], [-2.25, 7.24, 16.74], [-2.12, -1.36, 17.5], [-0.83, 2.93, 31.16], [-8.6, 0.9, 30.67], [-2.98, 6.22, 30.68], [-8.45, -1.71, 30.68], [-6.62, -2.93, 29.78], [-2.61, 4.22, 29.79], [-1.05, 0.73, 29.79], [-0.82, 2.93, 29.0], [-1.47, 6.31, 28.7], [-3.39, 5.39, 28.04], [-7.52, -1.65, 28.04], [-9.12, 1.67, 28.04], [-1.44, 1.58, 27.22], [-7.15, -3.7, 27.22], [-1.68, 4.14, 27.22], [-1.48, 6.31, 26.41], [-4.08, 4.06, 26.15], [-7.94, -2.5, 25.44], [-2.32, 2.86, 25.44], [-7.82, -5.09, 25.44], [-2.1, 4.96, 24.64], [-7.8, -0.32, 24.64], [-2.33, 7.52, 24.64], [-4.08, 4.04, 23.82], [-0.82, 2.92, 23.56], [-8.61, 0.89, 22.84], [-2.98, 6.25, 22.84], [-8.47, -1.71, 22.85], [-6.65, -2.93, 22.03], [-2.59, 4.19, 22.07], [-1.02, 0.75, 21.96], [-0.8, 2.9, 21.21], [-1.51, 6.35, 21.0], [-3.41, 5.37, 20.24], [-7.58, -1.65, 20.32], [-9.16, 1.66, 20.13], [-1.39, 1.63, 19.29], [-7.09, -3.58, 19.31], [-1.7, 4.16, 19.6], [-1.47, 6.17, 18.65], [-6.68, 1.8, 31.16], [-4.7, -3.61, 30.67], [-6.89, -5.04, 30.68], [-6.5, 3.92, 30.68], [-4.67, 2.71, 29.78], [-8.47, 3.09, 29.79], [-6.9, -0.39, 29.79], [-6.68, 1.8, 29.0], [-7.33, 5.18, 28.7], [-7.3, -5.88, 28.04], [-5.57, 3.98, 28.04], [-5.22, -2.83, 28.04], [-7.3, 0.46, 27.22], [-5.2, 1.94, 27.22], [-7.53, 3.01, 27.22], [-7.33, 5.18, 26.41], [-2.12, 9.69, 26.15], [-5.99, 3.13, 25.44], [-8.17, 1.73, 25.44], [-5.87, 0.54, 25.44], [-7.95, 3.83, 24.64], [-5.85, 5.32, 24.64], [-6.24, -3.74, 24.64], [-2.13, 9.69, 23.79], [-6.68, 1.8, 23.55], [-4.69, -3.63, 22.85], [-6.87, -5.05, 22.84], [-6.53, 3.9, 22.84], [-4.7, 2.7, 22.02], [-8.48, 3.05, 21.99], [-6.88, -0.35, 22.03], [-6.7, 1.8, 21.17], [-7.36, 5.14, 21.01], [-7.28, -5.88, 20.13], [-5.57, 3.95, 20.24], [-5.19, -2.87, 20.31], [-7.25, 0.35, 19.34], [-5.19, 1.93, 19.37], [-7.56, 2.96, 19.35], [-7.23, 5.24, 18.64], [-4.73, 7.43, 31.16], [-2.75, 2.03, 30.67], [-4.94, 0.59, 30.68], [-2.6, -0.59, 30.68], [-2.72, 8.34, 29.78], [-4.57, -1.41, 29.79], [-4.95, 5.24, 29.79], [-4.73, 7.43, 29.0], [-3.42, 0.68, 28.7], [-5.35, -0.25, 28.04], [-1.67, -0.53, 28.04], [-3.27, 2.8, 28.04], [-5.35, 6.09, 27.22], [-3.25, 7.57, 27.22], [-3.63, -1.5, 27.22], [-3.43, 0.67, 26.41], [-6.03, -1.58, 26.15], [-2.09, -1.37, 25.44], [-4.27, -2.78, 25.44], [-3.92, 6.18, 25.44], [-4.05, -0.67, 24.64], [-1.94, 0.81, 24.64], [-4.28, 1.89, 24.64], [-6.03, -1.58, 23.82], [-4.73, 7.45, 23.57], [-2.73, 2.0, 22.83], [-4.91, 0.61, 22.84], [-2.61, -0.57, 22.83], [-2.76, 8.36, 21.98], [-4.54, -1.44, 22.03], [-4.94, 5.26, 22.09], [-4.72, 7.48, 21.22], [-3.38, 0.68, 20.94], [-5.3, -0.19, 20.28], [-1.67, -0.5, 20.1], [-3.29, 2.79, 20.18], [-5.38, 6.05, 19.66], [-3.33, 7.58, 19.31], [-3.73, -1.49, 19.28], [-3.51, 0.71, 18.53]], "largest_force_eV_per_A": 0.047}, "notes_on_the_results": {"warnings": ["The joined cell has rearranged, moving an atom of Si in Pt₂Si₃ by 2.1 Å, and another search could end elsewhere."]}, "run_times": ["structure search with the learned potential PET-MAD and D3 (190 atoms): 693 s on 16 vCPUs (AMD EPYC).", "r²SCAN+rVV10 relaxation of a slab in our DFT code, 7 runs (70 to 190 atoms): 75 to 850 s each on 16 vCPUs (AMD EPYC, Intel Xeon).", "r²SCAN+rVV10 single point of a slab in our DFT code, 7 runs (70 to 190 atoms): 83 to 697 s each on 16 vCPUs (AMD EPYC, Intel Xeon)."]}